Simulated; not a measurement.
{"formula": "Li2BeF4", "space_group": "R-3", "property": "elastic stiffness", "method": {"name": "r²SCAN, from the stresses under strains of about 1% with the atoms relaxed, at 0 K", "program": "dft", "known_error": "In our tests of r²SCAN on semiconductors and insulators without moments, the bulk modulus was typically 6% from the measured one (167 crystals), and the shear modulus 4%, mostly too high (57)."}, "notes": ["The constants are the independent ones, in Voigt's notation, with x along a and y in the plane of a and b.", "The first three moduli are a polycrystal's, as Hill's means of Reuss's and Voigt's bounds, and they give the sound speeds and the Debye temperature. The hydrostatic bulk modulus is a single crystal's, in the limit of zero pressure. The minimum conductivity is Cahill's estimate of what vibrations alone would carry in the same solid fully disordered, at high temperature, and isn't the crystal's.", "An elastically stable crystal can still have unstable vibrations.", "The remaining notes are on the crystal's structure and ground state.", "The gap of a halide in r²SCAN is typically 25 to 35% too narrow, by our tests."], "values": {"bulk_modulus_GPa": 54.1, "shear_modulus_GPa": 18.6, "young_modulus_GPa": 50.0, "poisson_ratio": 0.35, "elastically_stable": true, "elastic_constants_GPa": {"C11": 76.5, "C12": 45.1, "C13": 35.2, "C33": 104, "C44": 16.7, "C14": 0.6, "C15": -0.7}, "density_g_per_cm3": 2.19, "hydrostatic_bulk_modulus_GPa": 53.9, "bulk_modulus_bounds_GPa": [53.9, 54.3], "shear_modulus_bounds_GPa": [17.9, 19.3], "universal_anisotropy_index": 0.4, "bulk_over_shear_modulus": 2.91, "young_moduli_along_x_y_z_GPa": [47.4, 47.4, 84.0], "linear_compressibilities_along_x_y_z_per_TPa": [6.77, 6.77, 5.01], "longitudinal_sound_speed_km_per_s": 6.0, "transverse_sound_speed_km_per_s": 2.91, "mean_sound_speed_km_per_s": 3.27, "debye_temperature_K": 442, "minimum_lattice_thermal_conductivity_W_per_m_K": 1.4}, "structure": {"cell": {"a": 13.257, "c": 8.856}, "sites": [["Li", "18f", 0.0168, 0.2078, 0.0851], ["Li", "18f", 0.0209, 0.2148, 0.4183], ["Be", "18f", 0.0157, 0.2122, 0.7504], ["F", "18f", 0.0057, 0.3237, 0.7512], ["F", "18f", 0.0762, 0.2046, 0.8963], ["F", "18f", 0.0827, 0.21, 0.6067], ["F", "18f", 0.1055, 0.2158, 0.2521]], "relaxed_in": "r²SCAN", "starting_structure": "a measured one from the Crystallography Open Database"}, "ground_state": {"method": "r²SCAN", "program": "dft", "energy_above_hull_meV_per_atom": 0, "magnetic_order": "none"}, "run_times": {"this_property": ["r²SCAN relaxation in a fixed cell for the elastic constants, 5 runs (42 atoms, 54 k-points): from 11 s (1 step) to 29 s (4 steps) on 16 vCPUs (AMD EPYC), summing to 1.9 min."]}}